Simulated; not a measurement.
{"formula": "Cs3(NH3)4H3", "space_group": "I-43d", "property": "spin–orbit splittings at the band edges", "method": {"name": "r²SCAN with spin–orbit coupling", "program": "dft", "known_error": "In our tests on 11 semiconductors with no atom heavier than tellurium, r²SCAN's split-off energies were typically 5% under the measured ones (in Carrier and Wei, arXiv:cond-mat/0403409), while its gaps are usually too narrow, and its spin splittings have had only one test against measurement (Sakano et al., arXiv:1205.3005)."}, "notes": ["The bands, and so the gap, were made self-consistent with spin–orbit coupling, with no atom moved.", "The remaining notes are on the crystal's structure and ground state.", "The gap in r²SCAN is typically 20 to 30% too narrow, by our tests."], "caution": "Some of these results are doubtful; see the notes after them.", "values": {"r²SCAN_gap_without_the_coupling_eV": 4.52, "r²SCAN_gap_with_the_coupling_eV": 4.49, "valence_top_at": "Γ", "conduction_bottom_at": "Γ", "valence_spin_splitting_meV": 0, "valence_spin_splitting_coefficient_α_eV_Å": "under 0.05", "conduction_spin_splitting_meV": 0, "conduction_spin_splitting_coefficient_α_eV_Å": "under 0.05"}, "structure": {"cell": {"a": 10.396}, "sites": [["Cs", "12a", 0.375, 0, 0.25], ["N", "16c", 0.0977, 0.0977, 0.0977], ["H", "12b", 0.875, 0, 0.25], ["H", "48e", 0.0205, 0.0601, 0.147]], "relaxed_in": "r²SCAN", "starting_structure": "a guess, made by putting other elements into another crystal's structure, and relaxing or resizing it with learned potentials"}, "ground_state": {"method": "r²SCAN", "program": "dft", "energy_above_hull_meV_per_atom": 0, "magnetic_order": "none"}, "notes_on_the_results": {"notes": ["Without the coupling, the valence edge at Γ is a threefold level. With it, the second pair of levels there lies 40 meV lower than the first, and the third 40 meV lower. The closest fit to one threefold level has a split-off energy of 40 meV, with the reverse of the coupling's sign in p orbitals. That doesn't count as a value, since without the coupling another level lies only 206 meV beyond it, and may be among those pairs.", "Without the coupling, the conduction edge isn't a threefold level that lies clear of the other bands, so it gets no split-off energy.", "Spins at the valence edge: the band's two branches lie within 1 meV of each other. Near Γ they have no splitting that is linear in k, or one with a coefficient under 0.05 eV Å.", "Spins at the conduction edge: the band's two branches lie within 1 meV of each other. Near Γ they have no splitting that is linear in k, or one with a coefficient under 0.05 eV Å."]}, "run_times": {"this_property": ["r²SCAN+SOC single point with band energies (44 atoms, 3×3×3 k-mesh, with a search for the band edges over many further k-points): 44 s on 16 vCPUs (AMD EPYC)."]}}